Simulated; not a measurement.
{"formula": "SrCu4Ga2", "space_group": "I4/mcm", "property": "Bader charges", "method": {"name": "r²SCAN, with Bader's analysis of the density", "program": "our DFT code", "known_error": "In our tests on over 100 crystals, our DFT code's and VASP's mean charges of an element differed by 0.01 e in the median, and by about 0.3 e at most, in perchlorates, where our DFT code's match a calculation with all the electrons."}, "notes": ["A Bader charge is not an oxidation state: in a salt it's usually smaller, and in an alloy it also counts how the atoms share the space.", "Our own script averages the atoms' charges, and gives any maximum of the density on a bond between two like atoms of a non-metal or metalloid to those atoms.", "Electrons between the atoms, as in an electride, count as an atom's unless the density has a maximum there."], "values": {"mean_charges_e": {"Sr": 1.34, "Cu": -0.3, "Ga": -0.08}, "mean_basin_volumes_Å3": {"Sr": 18.5, "Cu": 14.8, "Ga": 17.8}}, "structure": {"cell": {"a": 7.789, "c": 7.464}, "sites": [["Sr", "4a", 0, 0, 0.25], ["Cu", "16l", 0.1383, 0.6383, 0.1624], ["Ga", "8h", 0.3415, 0.8415, 0]], "relaxed_in": "r²SCAN", "starting_structure": "a calculated one from the Alexandria database"}, "ground_state": {"method": "r²SCAN", "program": "our DFT code", "energy_above_hull_meV_per_atom": 30, "magnetic_order": "none"}, "run_times": {"this_property": ["Our DFT code, r²SCAN single point with Bader charges (14 atoms, 8×8×8 k-mesh): 59 s on 4 vCPUs (AMD EPYC)."]}}